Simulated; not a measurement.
{"formula": "TaSe2", "space_group": "R3m", "property": "magnetic moments under pressure", "method": {"name": "r²SCAN+rVV10, from cells of slightly less and more volume with the shape and atoms relaxed, at 0 K", "program": "dft", "known_error": "In our tests of r²SCAN on three strongly magnetic metals, the net moment's fall with pressure was within 12% of the measured one in two of them, but three times too small in YFe₂, and in 29 crystals whose d ln m/d ln V was 1 or more, another meta-GGA found no magnetic order in half, and typically differed by a factor of two in the rest."}, "notes": ["Its molecules, chains or layers are only weakly bound to one another, so the modulus, and any slope per GPa, is rough.", "The values leave out spin–orbit coupling."], "caution": "The crystal's structure or ground state is in some doubt; see the notes after the results.", "structure": {"cell": {"a": 3.469, "c": 38.142}, "sites": [["Ta", "3a", 0, 0, 0], ["Ta", "3a", 0, 0, 0.1662], ["Se", "3a", 0, 0, 0.2903], ["Se", "3a", 0, 0, 0.4561], ["Se", "3a", 0, 0, 0.543], ["Se", "3a", 0, 0, 0.7097]], "relaxed_in": "r²SCAN+rVV10", "starting_structure": "a calculated one from the Materials Project"}, "values": {"log_moment_slope_with_log_volume": 1.33, "hydrostatic_bulk_modulus_GPa": 37.0}, "measured": ["Measured on TaSe2 (phase not stated): bulk modulus 44 GPa."], "ground_state": {"method": "r²SCAN+rVV10", "program": "dft", "energy_above_hull_meV_per_atom": 9, "magnetic_order": "ferromagnetic"}, "notes_on_the_results": {"notes": ["With 2% less and more volume (steps of 0.02 in ln V), and the shape and atoms relaxed, in the same magnetic order, the pressure changes by +0.82 and −0.66 GPa, which is a bulk modulus of 37.0 GPa. Each 1% of volume changes a by 0.14% and c by 0.72%.", "The integral of the spin density's size, which is 0.13 μB per atom, changes by −2.78% when squeezed and by +2.55% when stretched, so d ln m/d ln V is 1.33. The net moment changes by −0.009 and +0.008 μB per formula unit.", "The remaining notes are on the crystal's structure and ground state.", "The crystal lies 9 meV per atom above another structure of this formula, a measured one (COD 2310532) in space group P6_3/mmc.", "DFT often gives a metal weak moments that the real one lacks, so this one's may not be real.", "The ground state leaves out spin–orbit coupling, which is strong on Ta, and can change or remove the moments, and with them the order and any gap."]}, "run_times": {"this_property": ["r²SCAN+rVV10 relaxation in a fixed cell, 7 runs (6 atoms, 720 k-points, spin-polarised): from 32 s to 2.2 min (both of those: 1 step) on 16 vCPUs, summing to 7.8 min."]}}